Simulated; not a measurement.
{"formula": "Mg2ZnSb2", "space_group": "Ibam", "property": "phonon spectrum", "method": {"name": "harmonic phonons by finite displacements in r²SCAN", "program": "The DFT code for the forces and phonopy 4.13 for the interpolation, with our own scripts for the force constants and sums", "known_error": "In our tests on crystals that r²SCAN makes metals without moments, the entropy at 298 K was typically 2% from the measured one and at worst 13% too low (13 crystals), the highest optical frequency at Γ, without any longitudinal shift, typically 4% and at worst 14% (14), and the zone's boundary wasn't tested."}, "notes": ["The force constants are from frozen waves at 5 distinct wavevectors, on a superlattice that is at least 11 Å across. The softest waves were calculated again with more k-points.", "The electrons are smeared by 0.15 eV, which weakens any anomaly that comes from the Fermi surface.", "The sums over the modes are given whether or not the crystal survives to each temperature, and leave out anharmonicity, thermal expansion and the electrons' part.", "The k-points can move a metal's low modes far: in our tests a denser mesh raised one by half in one metal, and made a large imaginary one real in another.", "An instability that the Fermi surface causes between the calculated wavevectors could be missed, as could a weak one to a uniform strain.", "The Debye temperature is that of a Debye spectrum with the same mean frequency, and can lie far from the usual one, which rests on the sound waves.", "The dispersion's lines are in the reciprocal axes of the conventional cell, and run from Γ up to the wave that doubles the primitive cell. A point with * is interpolated, which is least sure for the lowest branches, and can make a real mode imaginary.", "Wavevectors q are in the reciprocal axes of the conventional cell. After ≡ comes the shortest equivalent one.", "The values leave out spin–orbit coupling."], "caution": "Some of these results are doubtful; see the notes after them.", "structure": {"cell": {"a": 6.833, "b": 11.85, "c": 5.913}, "sites": [["Mg", "8j", 0.1593, 0.3796, 0], ["Zn", "4a", 0, 0, 0.25], ["Sb", "8j", 0.2376, 0.1369, 0]], "relaxed_in": "r²SCAN", "starting_structure": "a guess, made by putting other elements into another crystal's structure, and relaxing or resizing it with learned potentials"}, "values": {"has_imaginary_modes": false, "highest_frequency_cm-1": 246, "optical_frequencies_at_gamma_cm-1": [46, 52, 72, 76, 81, 85, 88, 94, 113, 115, 117, 126, 143, 146, 160, 160, 167, 170, 171, 174, 179, 191, 192, 199, 200, 203, 205], "frequencies_at_zone_boundary_cm-1": {"q = (1/2, 0, 1/2)": [23, 23, 39, 39, 57, 57, 67, 67, 86, 86, 117, 117, 126, 126, 140, 140, 151, 151, 156, 156, 173, 173, 183, 183, 197, 197, 220, 220, 246, 246], "q = (0, 0, 1) ≡ (0, 1, 0)": [37, 44, 45, 50, 54, 57, 62, 62, 69, 88, 100, 114, 114, 117, 127, 145, 153, 154, 162, 165, 173, 174, 178, 180, 184, 196, 201, 202, 203, 209], "q = (1/2, 1/2, 0)": [43, 54, 54, 58, 63, 64, 68, 78, 78, 84, 88, 113, 113, 121, 126, 151, 155, 156, 158, 161, 162, 175, 176, 182, 185, 201, 206, 208, 212, 228], "q = (0, 1/2, 1/2)": [44, 44, 58, 58, 65, 65, 81, 81, 87, 87, 105, 105, 126, 126, 138, 138, 143, 143, 163, 163, 176, 176, 184, 184, 190, 190, 204, 204, 213, 213]}, "dispersion_cm-1": {"(ζ, 0, 0)": {"ζ = 0": [0, 0, 0, 46, 52, 72, 76, 81, 85, 88, 94, 113, 115, 117, 126, 143, 146, 160, 160, 167, 170, 171, 174, 179, 191, 192, 199, 200, 203, 205], "ζ = 1/2*": [32, 46, 52, 60, 63, 66, 69, 71, 81, 84, 85, 113, 119, 122, 126, 149, 150, 151, 157, 166, 169, 174, 178, 181, 186, 200, 201, 210, 215, 230], "ζ = 1": [37, 44, 45, 50, 54, 57, 62, 62, 69, 88, 100, 114, 114, 117, 127, 145, 153, 154, 162, 165, 173, 174, 178, 180, 184, 196, 201, 202, 203, 209]}, "(0, ζ, 0)": {"ζ = 0": [0, 0, 0, 46, 52, 72, 76, 81, 85, 88, 94, 113, 115, 117, 126, 143, 146, 160, 160, 167, 170, 171, 174, 179, 191, 192, 199, 200, 203, 205], "ζ = 1/2*": [23, 28, 49, 50, 53, 64, 68, 73, 78, 89, 91, 113, 116, 118, 127, 149, 151, 157, 161, 165, 168, 173, 177, 182, 186, 192, 200, 200, 203, 205], "ζ = 1": [37, 44, 45, 50, 54, 57, 62, 62, 69, 88, 100, 114, 114, 117, 127, 145, 153, 154, 162, 165, 173, 174, 178, 180, 184, 196, 201, 202, 203, 209]}, "(0, 0, ζ)": {"ζ = 0": [0, 0, 0, 46, 52, 72, 76, 81, 85, 88, 94, 113, 115, 117, 126, 143, 146, 160, 160, 167, 170, 171, 174, 179, 191, 192, 199, 200, 203, 205], "ζ = 1/2*": [33, 33, 54, 54, 68, 71, 81, 82, 90, 92, 106, 108, 125, 127, 135, 141, 142, 144, 163, 164, 166, 174, 183, 184, 187, 196, 205, 205, 213, 216], "ζ = 1": [37, 44, 45, 50, 54, 57, 62, 62, 69, 88, 100, 114, 114, 117, 127, 145, 153, 154, 162, 165, 173, 174, 178, 180, 184, 196, 201, 202, 203, 209]}}, "density_of_states": {"bin_width_cm-1": 20, "percent_of_modes": [0, 5, 10, 12, 8, 6, 10, 12, 13, 10, 10, 3, 0]}, "mean_frequency_cm-1": 130, "mean_frequency_by_element_cm-1": {"Mg": 168, "Zn": 120, "Sb": 98}, "debye_temperature_of_the_mean_frequency_K": 250, "widest_gap_cm-1": 0, "zero_point_energy_meV_per_atom": 24.3, "vibrational_free_energy_meV_per_atom": {"50 K": 23, "100 K": 17, "200 K": -8, "298 K": -44, "600 K": -200, "1000 K": -466}, "vibrational_entropy_J_per_K_mol_atoms": {"50 K": 6.3, "100 K": 16.3, "200 K": 30.9, "298 K": 40.3, "600 K": 57.4, "1000 K": 70.0}, "isochoric_heat_capacity_J_per_K_mol_atoms": {"50 K": 10.2, "100 K": 18.4, "200 K": 22.9, "298 K": 24.0, "600 K": 24.7, "1000 K": 24.9}, "isochoric_specific_heat_at_298_K_J_per_g_K": 0.336, "mean_on_site_force_constant_N_per_m": {"Mg": 44, "Zn": 65, "Sb": 87}, "rms_displacement_along_one_axis_at_298_K_Å": {"Mg": 0.144, "Zn": 0.142, "Sb": 0.124}, "rms_displacement_along_one_axis_at_0_K_Å": {"Mg": 0.07, "Zn": 0.053, "Sb": 0.044}, "rms_displacement_by_axis_at_298_K_Å": {"Mg": {"a": 0.141, "b": 0.143, "c": 0.148}, "Zn": {"a": 0.126, "b": 0.147, "c": 0.152}, "Sb": {"a": 0.124, "b": 0.122, "c": 0.126}}}, "ground_state": {"method": "r²SCAN", "program": "dft", "energy_above_hull_meV_per_atom": 62, "magnetic_order": "none"}, "notes_on_the_results": {"notes": ["The zone's boundary is listed only where a wave doubles the cell. The softest mode there has 67% of its kinetic energy on Sb and 28% on Zn. Zn moves furthest.", "The spectrum has no gap wider than 6 cm⁻¹.", "It's calculated as a metal, without LO–TO splitting, so if the real crystal has a gap, the top of each band of modes may be too low.", "The remaining notes are on the crystal's structure and ground state.", "Another structure of this formula, one from the Materials Project in space group P3m1, lies 44 meV per atom below the crystal."]}, "run_times": {"this_property": ["r²SCAN single point (10 atoms, 256 k-points): 31 s on 4 vCPUs (Intel Xeon).", "r²SCAN single point, 50 runs: from 15 s (10 atoms, 256 k-points) to 3.6 min (20 atoms, 300 k-points) on 16 vCPUs, summing to 51 min.", "phonopy, phonon spectrum and thermal properties from given force constants (10 atoms): 2 s on 4 vCPUs (AMD EPYC).", "phonopy, phonon density of states from given force constants (10 atoms): 3 s on 4 vCPUs (AMD EPYC).", "phonopy, phonon dispersion from given force constants (10 atoms): 2 s on 4 vCPUs (AMD EPYC).", "Together these used 14 vCPU-hours."]}}